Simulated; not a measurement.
{"formula": "ScMgTi", "space_group": "P4/nmm", "property": "altermagnetism and spin splitting", "method": {"name": "r²SCAN", "program": "dft", "known_error": "Its classing of a given order agreed with a second analysis for all 137 antiferromagnets in our tests, so it is as sure as the calculated order and structure."}, "notes": ["In the calculated order, spins are opposed in half of the Ti–Ti pairs at 2.91 Å and in all at 3.16 Å. The real crystal's pattern can be another.", "The remaining notes are on the crystal's structure and ground state.", "r²SCAN can give a metal moments that are too large, or that the real one lacks, and can choose the wrong order."], "caution": "The crystal's structure or ground state is in some doubt; see the notes after the results.", "values": {"is_altermagnet": false, "largest_spin_moment_within_a_sphere_μB": 0.92}, "structure": {"origin_choice": 2, "cell": {"a": 3.158, "c": 12.915}, "sites": [["Sc", "2c", 0.25, 0.25, 0.2324], ["Mg", "2c", 0.25, 0.25, 0.5847], ["Ti", "2c", 0.25, 0.25, 0.9275]], "relaxed_in": "r²SCAN", "starting_structure": "a calculated one from the Alexandria database"}, "ground_state": {"method": "r²SCAN", "program": "dft", "energy_above_hull_meV_per_atom": 54, "magnetic_order": "antiferromagnetic"}, "notes_on_the_results": {"notes": ["It isn't an altermagnet, since a translation takes one spin's atoms to the other's, which makes the two spins' bands the same at every k-point. None of the orders that were searched is one.", "The remaining notes are on the crystal's structure and ground state.", "In its magnetic order, a distortion strains the crystal by up to 0.8%, which is averaged out in the structure that is given."]}}